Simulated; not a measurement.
{"formula": "LiBiNiF6", "space_group": "P4_2nm", "property": "Bader charges", "method": {"name": "r²SCAN+U (U = 2.4 eV on Ni), with Bader's analysis of the density", "program": "our DFT code", "known_error": "In our tests on over 100 crystals, our DFT code's and VASP's mean charges of an element differed by 0.01 e in the median, and by about 0.3 e at most, in perchlorates, where our DFT code's match a calculation with all the electrons."}, "notes": ["A Bader charge is not an oxidation state: in a salt it's usually smaller, and in an alloy it also counts how the atoms share the space.", "Our own script averages the atoms' charges, and gives any maximum of the density on a bond between two like atoms of a non-metal or metalloid to those atoms.", "The values leave out spin–orbit coupling.", "The remaining notes are on the crystal's structure and ground state.", "In our tests on five chlorides and bromides, the gap in r²SCAN with a U was up to 1.5 eV too narrow. We have tested no fluoride, whose gap may be several eV too narrow.", "With spin–orbit coupling a gap in r²SCAN+U is usually too narrow, so it needn't be nearer the real one than the gap without.", "r²SCAN+U can choose the wrong magnetic order, or give one to a crystal that really has none."], "caution": "The crystal's structure or ground state is in some doubt; see the notes after the results.", "values": {"mean_charges_e": {"Li": 0.93, "Bi": 2.26, "Ni": 1.5, "F": -0.78}, "mean_basin_volumes_Å3": {"Li": 3.2, "Bi": 17.3, "Ni": 8.9, "F": 14.8}}, "structure": {"cell": {"a": 4.931, "c": 9.722}, "sites": [["Li", "2a", 0, 0, 0], ["Bi", "2a", 0, 0, 0.3349], ["Ni", "2a", 0, 0, 0.6697], ["F", "4c", 0.1773, 0.1773, 0.8332], ["F", "4c", 0.2025, 0.2025, 0.5199], ["F", "4c", 0.2117, 0.2117, 0.1589]], "relaxed_in": "r²SCAN+U (U = 2.4 eV on Ni)", "starting_structure": "a calculated one from the Alexandria database"}, "ground_state": {"method": "r²SCAN+U", "program": "our DFT code", "energy_above_hull_meV_per_atom": 69, "magnetic_order": "antiferromagnetic", "kind_of_order_is_decided_in_this_method": false}, "notes_on_the_results": {"notes": ["The remaining notes are on the crystal's structure and ground state.", "The magnetic order is undecided, since the lowest states are too close to rank with confidence.", "The ground state's band edges weren't searched for again with spin–orbit coupling, so its gap with that may be too wide."]}, "run_times": {"this_property": ["Our DFT code, r²SCAN+U single point with Bader charges (36 atoms, 96 k-points, spin-polarised): 1.8 min on 16 vCPUs (Intel Xeon)."]}}